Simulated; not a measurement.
{"material": "amorphous SiO₂/largely crystalline HfO₂ with an oxide layer of 75% Nd and 25% In", "family": "dipole layers between amorphous silica and largely crystalline hafnia", "design": {"dopant": "In", "codopant": "Nd", "share": 75}, "added_cations_1e14_per_cm2": {"In": 1.81, "Nd": 5.44}, "method": "Learned potentials made this structure. NEP89 quenched the two films, and PET-MAD relaxed them, and then, with every mass set to 25 u, melted the middle of the stack at 5000 K, held it at 3200 K for 4.5 ps, cooled it to 1400 K in 9 ps and then to 100 K, and relaxed it. r²SCAN in our DFT code at 500 eV (PAW, Γ point, dipole correction) then relaxed it for up to 12 steps, towards 0.12 eV/Å. Atoms tagged 0 stayed where the potentials put them, and those tagged 2 moved as one body. The undoped stacks' and crystalline oxides' values were calculated beforehand in our DFT code, with the same PAW files. A threshold shift is the vacuum step of a blank, which is the same stack with a layer of HfO₂, less this stack's. The learned potential is poor for open 4f shells, so it melted La in place of Nd, and only the DFT relaxation tells the two apart. There Nd is trivalent, with its 4f electrons held in the core, so their levels are left out of the gap.", "check_against_measurements": "This method missed its check: for six elements, differences between mean shifts were 0.32 V off, where 0.25 was allowed and predicting no change gives 0.44. That supports a large change's direction, and not its size. The other quantities are unchecked. No measured shift was compared for In. No measured shift was compared for Nd.", "limits": "There is no silicon channel, gate metal or fixed charge, and the layer was put at the interface by hand. The potentials have no explicit long-range electrostatics. PET-MAD's energies favour large dipoles more than r²SCAN's do, so it probably exaggerates differences between layers. The slab's free faces can set its gap. The melt's height is fixed by an assumed volume for each oxide, which the added thickness mostly repeats.", "note": "This is one small glass. Its step scatters from glass to glass by 0.6 to 1.2 V, depending on the layer, so only the mean of many is a prediction. A state's shares are as our DFT code divides it among the atoms, and another division would give other shares.", "caution": "Some of these results are doubtful; see the notes after them.", "zero_of_the_shifts": "The blank only adds HfO₂ to HfO₂, which should shift nothing, yet its vacuum step lies 0.26 ± 0.05 V from that of the stack with no layer, for an unknown cause. So the zero of these shifts is unsure by about that much, and those from the blank were mostly more negative than the measured ones.", "threshold_shift_of_all_cells_V": {"mean": -0.506, "standard_error": 0.07, "cells": 128, "mean_from_the_stack_with_no_layer": -0.242}, "r2SCAN": {"vacuum_step_hafnia_less_silica_eV": -1.352, "slab_gap_eV": 3.518, "highest_filled_state_shares": {"Si": 0.01, "O": 0.95, "Hf": 0.02, "Nd": 0.02, "In": 0.0}, "lowest_empty_state_shares": {"Si": 0.09, "O": 0.51, "Hf": 0.0, "Nd": 0.02, "In": 0.38}, "threshold_shift_V": -0.79, "largest_force_left_eV_per_angstrom": 0.09, "dopants": {"In": {"effective_coordination_number": 3.61, "oxygen_bond_angstrom": 2.073, "share_of_its_oxygens_on_Si": 1.0, "share_of_its_oxygens_on_Hf": 0.0}, "Nd": {"effective_coordination_number": 5.63, "oxygen_bond_angstrom": 2.396, "share_of_its_oxygens_on_Si": 0.58, "share_of_its_oxygens_on_Hf": 0.54}}, "Si_O_Si_bridges": 36, "oxygens_on_one_Si": 24, "O_O_bonds": 0}, "structure_from_the_learned_potentials": {"cell_angstrom": [10.5, 10.5, 30.0], "elements": "Si Si O O O Si O Si Si O O Si O O Si O O O O O O Si O O Si Si Si Si O O O Si O O O O Si O Si O O O O O Si O O O Si O O Si O Si O O Si O O O Si O Si O O O O O Si O Si O Hf O Hf O O O O O O O O O Hf Hf Hf Hf O O O O O O O Hf Hf Hf O O O O O Hf Hf O O O O Hf O Hf O O O Hf O Hf Hf O Hf O O Hf O O O O Hf Hf Hf O Hf O O O O O Hf O Hf O O O O Nd O Nd Nd O In O O O O In O Nd O O Nd O O Nd", "tags": "11010011101110000100101101000010011000100000001101111100010111110011101111111111112121212122211211222122222122221212212212121221212111212111122211111111111111111111", "positions_angstrom": [[0.583, 7.128, 14.282], [5.609, 7.454, 9.745], [6.332, 1.3, 5.466], [7.101, 0.31, 18.546], [5.314, 8.679, 8.673], [4.929, 1.329, 6.319], [3.005, 1.469, 16.76], [7.748, 4.196, 11.74], [7.225, 7.331, 12.162], [9.841, 3.925, 7.193], [3.4, 0.002, 14.205], [1.223, 4.698, 16.082], [10.0, 7.233, 9.853], [1.359, 10.039, 5.712], [8.41, 9.022, 7.66], [3.289, 8.158, 5.892], [5.456, 6.79, 6.689], [6.477, 5.677, 15.665], [3.045, 9.826, 7.905], [9.927, 9.384, 7.231], [4.398, 6.505, 10.245], [8.284, 3.799, 7.654], [10.357, 9.696, 11.062], [2.042, 5.267, 10.156], [10.483, 0.13, 6.357], [2.923, 9.129, 14.885], [7.74, 1.018, 6.24], [6.879, 6.454, 7.383], [4.402, 2.863, 6.399], [0.426, 1.409, 7.227], [6.605, 3.254, 11.124], [3.821, 6.833, 6.672], [3.861, 0.31, 5.629], [5.373, 0.471, 16.288], [0.128, 1.04, 14.683], [8.003, 7.577, 7.055], [0.567, 2.962, 7.619], [3.082, 6.84, 8.15], [9.46, 3.016, 9.907], [7.867, 2.301, 7.226], [8.279, 9.181, 9.252], [9.19, 0.723, 5.486], [6.716, 6.516, 9.002], [3.444, 5.372, 6.045], [4.472, 10.071, 8.678], [1.948, 3.514, 7.044], [4.096, 8.04, 14.64], [4.932, 0.195, 10.205], [2.856, 9.693, 6.275], [6.783, 7.663, 13.645], [7.886, 3.633, 13.256], [3.299, 5.737, 9.328], [6.12, 8.04, 11.173], [9.893, 2.168, 15.517], [8.104, 3.951, 9.246], [0.556, 2.949, 9.237], [3.469, 4.04, 6.995], [8.798, 1.574, 10.042], [7.447, 10.14, 7.022], [2.797, 4.557, 15.729], [3.928, 0.19, 17.004], [8.528, 8.224, 11.776], [7.003, 4.692, 16.828], [0.892, 6.296, 12.962], [3.98, 4.497, 8.5], [5.157, 0.792, 7.853], [9.446, 4.038, 11.242], [9.623, 7.803, 14.304], [9.385, 8.622, 10.392], [7.414, 4.981, 6.958], [7.361, 2.127, 13.581], [7.496, 5.783, 11.777], [5.627, 3.752, 19.1], [0.24, 3.552, 15.413], [7.58, 1.31, 20.356], [2.242, 5.237, 20.453], [9.237, 0.022, 20.339], [9.368, 1.87, 17.063], [8.983, 9.539, 17.104], [8.249, 1.977, 14.988], [5.826, 2.488, 20.838], [9.409, 2.483, 20.801], [2.365, 9.514, 24.526], [5.72, 7.741, 20.738], [2.363, 2.83, 23.0], [2.381, 3.713, 19.135], [5.862, 8.079, 23.006], [9.57, 9.06, 18.992], [4.113, 6.676, 22.52], [7.756, 8.091, 18.96], [9.364, 9.51, 24.531], [7.613, 9.198, 22.713], [2.362, 1.454, 24.473], [9.554, 7.782, 20.841], [5.58, 5.07, 20.628], [4.115, 0.165, 24.098], [2.361, 9.057, 19.196], [9.538, 3.535, 18.548], [2.363, 6.704, 24.476], [0.613, 9.197, 22.71], [0.616, 6.676, 22.519], [4.042, 2.488, 18.964], [0.613, 3.947, 22.708], [5.863, 2.831, 23.0], [7.614, 0.163, 24.099], [2.361, 4.262, 24.527], [7.612, 6.678, 22.52], [9.814, 5.142, 19.771], [4.112, 1.426, 22.516], [7.614, 5.414, 24.099], [0.616, 1.426, 22.515], [9.364, 2.83, 23.0], [7.622, 3.016, 19.104], [5.865, 4.259, 24.53], [5.836, 10.455, 20.608], [4.113, 5.414, 24.101], [7.615, 1.426, 22.516], [5.937, 8.984, 19.052], [0.614, 5.413, 24.098], [9.364, 6.701, 24.473], [0.597, 1.144, 20.416], [4.114, 3.948, 22.712], [2.368, 7.804, 20.843], [9.364, 8.08, 23.004], [0.733, 7.736, 18.783], [4.116, 9.2, 22.709], [9.363, 1.45, 24.469], [0.735, 2.471, 18.933], [2.364, 8.08, 23.003], [4.164, 1.1, 20.472], [0.614, 0.165, 24.096], [4.004, 7.735, 18.815], [4.078, 6.377, 20.364], [0.772, 10.267, 18.841], [5.863, 9.508, 24.534], [2.461, 10.463, 20.657], [9.364, 4.26, 24.528], [2.356, 2.534, 20.88], [7.684, 0.505, 16.626], [8.607, 4.556, 16.988], [0.629, 6.522, 20.415], [5.864, 1.448, 24.468], [7.614, 3.948, 22.71], [5.861, 6.699, 24.475], [7.662, 0.89, 12.52], [9.746, 9.993, 13.245], [4.097, 10.309, 18.617], [4.424, 6.686, 16.611], [7.897, 7.661, 15.852], [3.941, 5.023, 18.592], [6.759, 1.29, 10.469], [5.931, 8.357, 17.078], [1.02, 4.564, 17.702], [5.802, 1.918, 13.88], [1.49, 8.522, 14.417], [0.392, 5.899, 11.064], [6.022, 3.368, 16.901], [4.186, 2.661, 15.343], [3.008, 9.336, 16.574], [0.761, 6.2, 15.612], [5.606, 9.819, 13.68], [7.542, 9.882, 14.968], [6.54, 5.469, 18.215], [7.663, 6.174, 20.272]]}, "structure_after_r2SCAN": {"cell_angstrom": [10.5, 10.5, 30.0], "elements": "Si Si O O O Si O Si Si O O Si O O Si O O O O O O Si O O Si Si Si Si O O O Si O O O O Si O Si O O O O O Si O O O Si O O Si O Si O O Si O O O Si O Si O O O O O Si O Si O Hf O Hf O O O O O O O O O Hf Hf Hf Hf O O O O O O O Hf Hf Hf O O O O O Hf Hf O O O O Hf O Hf O O O Hf O Hf Hf O Hf O O Hf O O O O Hf Hf Hf O Hf O O O O O Hf O Hf O O O O Nd O Nd Nd O In O O O O In O Nd O O Nd O O Nd", "tags": "11010011101110000100101101000010011000100000001101111100010111110011101111111111112121212122211211222122222122221212212212121221212111212111122211111111111111111111", "positions_angstrom": [[0.379, 6.808, 14.317], [5.584, 7.441, 9.728], [6.332, 1.3, 5.466], [6.803, -0.123, 18.546], [5.314, 8.679, 8.673], [4.929, 1.329, 6.319], [2.745, 1.153, 16.797], [7.66, 4.012, 11.777], [7.117, 7.156, 12.146], [9.841, 3.925, 7.193], [3.207, -0.323, 14.196], [1.034, 4.322, 16.078], [10.002, 7.199, 9.809], [1.359, 10.039, 5.712], [8.41, 9.022, 7.66], [3.289, 8.158, 5.892], [5.456, 6.79, 6.689], [6.205, 5.399, 15.711], [3.045, 9.826, 7.905], [9.927, 9.384, 7.231], [4.381, 6.486, 10.234], [8.284, 3.799, 7.654], [10.216, 9.595, 11.202], [2.01, 5.278, 10.144], [10.483, 0.13, 6.357], [2.722, 8.799, 14.872], [7.74, 1.018, 6.24], [6.879, 6.454, 7.383], [4.402, 2.863, 6.399], [0.426, 1.409, 7.227], [6.562, 3.084, 11.077], [3.821, 6.833, 6.672], [3.861, 0.31, 5.629], [5.094, 0.147, 16.294], [-0.087, 0.671, 14.726], [8.003, 7.577, 7.055], [0.567, 2.962, 7.619], [3.082, 6.84, 8.15], [9.428, 2.967, 9.905], [7.867, 2.301, 7.226], [8.279, 9.181, 9.252], [9.19, 0.723, 5.486], [6.716, 6.516, 9.002], [3.444, 5.372, 6.045], [4.472, 10.071, 8.678], [1.948, 3.514, 7.044], [3.904, 7.713, 14.662], [4.888, 0.154, 10.198], [2.856, 9.693, 6.275], [6.625, 7.481, 13.616], [7.739, 3.367, 13.27], [3.275, 5.729, 9.323], [6.072, 7.986, 11.181], [9.681, 1.813, 15.53], [8.104, 3.951, 9.246], [0.556, 2.949, 9.237], [3.469, 4.04, 6.995], [8.778, 1.519, 9.991], [7.447, 10.14, 7.022], [2.614, 4.149, 15.736], [3.649, -0.147, 17.02], [8.469, 7.964, 11.754], [6.732, 4.35, 16.824], [0.676, 5.999, 12.978], [3.98, 4.497, 8.5], [5.157, 0.792, 7.853], [9.364, 3.916, 11.288], [9.411, 7.464, 14.388], [9.327, 8.532, 10.418], [7.414, 4.981, 6.958], [7.197, 1.856, 13.576], [7.336, 5.588, 11.824], [5.374, 3.324, 19.108], [0.017, 3.207, 15.409], [7.293, 0.847, 20.356], [1.941, 4.756, 20.422], [8.949, -0.44, 20.329], [9.14, 1.476, 17.065], [8.679, 9.129, 17.119], [8.052, 1.667, 14.988], [5.557, 2.023, 20.838], [9.109, 2.006, 20.816], [2.072, 8.986, 24.52], [5.415, 7.277, 20.714], [2.07, 2.302, 22.995], [2.121, 3.251, 19.097], [5.569, 7.551, 23.0], [9.289, 8.606, 18.993], [3.82, 6.148, 22.514], [7.466, 7.664, 18.954], [9.071, 8.982, 24.525], [7.32, 8.67, 22.708], [2.069, 0.926, 24.467], [9.257, 7.305, 20.84], [5.317, 4.622, 20.631], [3.822, -0.363, 24.092], [2.072, 8.601, 19.194], [9.234, 3.127, 18.535], [2.07, 6.176, 24.47], [0.32, 8.669, 22.705], [0.323, 6.149, 22.514], [3.799, 2.059, 18.988], [0.32, 3.42, 22.702], [5.57, 2.303, 22.995], [7.321, -0.365, 24.093], [2.068, 3.734, 24.521], [7.319, 6.15, 22.514], [9.44, 4.733, 19.756], [3.819, 0.898, 22.511], [7.321, 4.886, 24.094], [0.323, 0.898, 22.509], [9.07, 2.302, 22.994], [7.342, 2.536, 19.063], [5.572, 3.731, 24.524], [5.552, 9.987, 20.618], [3.82, 4.886, 24.096], [7.322, 0.898, 22.51], [5.652, 8.553, 19.043], [0.321, 4.885, 24.093], [9.071, 6.173, 24.468], [0.314, 0.695, 20.4], [3.821, 3.42, 22.707], [2.082, 7.316, 20.83], [9.07, 7.552, 22.999], [0.441, 7.285, 18.793], [3.824, 8.672, 22.704], [9.07, 0.922, 24.463], [0.428, 2.071, 18.954], [2.072, 7.552, 22.998], [3.883, 0.642, 20.465], [0.321, -0.363, 24.091], [3.706, 7.294, 18.773], [3.792, 5.908, 20.333], [0.486, 9.824, 18.842], [5.57, 8.98, 24.529], [2.185, 9.983, 20.651], [9.071, 3.732, 24.522], [2.073, 2.043, 20.859], [7.454, 0.16, 16.66], [8.328, 4.144, 16.959], [0.329, 6.04, 20.403], [5.572, 0.92, 24.462], [7.321, 3.42, 22.705], [5.568, 6.171, 24.47], [7.542, 0.633, 12.513], [9.507, 9.647, 13.359], [3.817, 9.9, 18.613], [4.178, 6.325, 16.601], [7.574, 7.38, 15.798], [3.686, 4.596, 18.582], [6.758, 1.129, 10.456], [5.655, 7.994, 17.065], [0.796, 4.166, 17.691], [5.639, 1.611, 13.875], [1.281, 8.209, 14.4], [0.301, 5.806, 11.029], [5.726, 3.042, 16.851], [3.991, 2.281, 15.358], [2.741, 9.013, 16.551], [0.637, 5.849, 15.618], [5.392, 9.565, 13.69], [7.304, 9.598, 14.977], [6.3, 5.06, 18.251], [7.355, 5.804, 20.26]]}, "notes_on_the_results": {"known_limit": "Where our DFT code holds a lanthanide's 4f shell in the core, it uses pslibrary's PAW files with an added f projector. That projector was set by agreement with VASP, so a repeat in VASP isn't wholly independent. "}, "run_times": ["melt and quench of 2 cells with the learned potential PET-MAD, 64 runs (164 atoms): 2,383 to 6,488 s each on 4 vCPUs (AMD EPYC, Intel Xeon).", "r²SCAN relaxation in our DFT code, 128 runs (164 atoms): 178 to 1,226 s each on 16 vCPUs (AMD EPYC, Intel Xeon).", "HSE06 single point in our DFT code, 4 runs (164 atoms): 500 to 1,017 s each on 16 vCPUs (AMD EPYC, Intel Xeon)."]}